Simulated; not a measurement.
{"formula": "LaCoGa", "space_group": "C2/m", "property": "plasma frequency and Fermi velocity", "method": {"name": "r²SCAN", "program": "The DFT code and BoltzTraP2 26.3.1", "known_error": "In our tests on 28 metals, its plasma frequencies missed the measured ones by 13% in the median and were mostly too high, most of all in the magnets Fe and FeSn, at 1.7 and 2.6 times the measured."}, "notes": ["BoltzTraP2 interpolated the bands from 5201 irreducible k-points. The sums over the Fermi surface are at 300 K, without spin–orbit coupling. The plasma frequency is Drude's, unscreened. All electrons are taken to have one mean free path λ, which isn't calculated. Correlations that make electrons heavier are left out.", "These are the figures of the magnetic order that is given, and can change much with that order.", "The remaining notes are on the crystal's structure and ground state.", "r²SCAN puts the magnetic metals Cr, Fe and Co too low in energy beside many of their compounds, so one that has been made can seem unstable, most of all where that element is among its competing phases."], "caution": "The crystal's structure or ground state is in some doubt; see the notes after the results.", "values": {"plasma_frequency_eV": 2.25, "rms_fermi_velocity_1e5_m_per_s": 2.59, "resistivity_times_mean_free_path_1e-16_ohm_m2": 27.9, "lowest_plasma_frequency_eV": 2.02, "highest_plasma_frequency_eV": 2.55, "resistivity_times_mean_free_path_along_best_axis_1e-16_ohm_m2": 24.3, "resistivity_times_mean_free_path_along_worst_axis_1e-16_ohm_m2": 37.7}, "structure": {"cell": {"a": 11.251, "b": 4.371, "c": 4.992, "beta": 102.22}, "sites": [["La", "4i", 0.1248, 0, 0.3194], ["Co", "4i", 0.1957, 0, 0.8866], ["Ga", "4i", 0.4038, 0, 0.1722]], "relaxed_in": "r²SCAN", "starting_structure": "a calculated one from the Alexandria database"}, "ground_state": {"method": "r²SCAN", "program": "dft", "energy_above_hull_meV_per_atom": 57, "magnetic_order": "antiferromagnetic", "kind_of_order_is_decided_in_this_method": false}, "notes_on_the_results": {"notes": ["The plasma frequency is 2.55 eV at 18° from the normal to the ab plane, 2.14 along b and 2.02 at 18° from a, with a root mean square of 2.25. On their own k-mesh, these sums have 0.58 states per eV and atom at the Fermi level.", "The resistivity times λ is 24.3 × 10⁻¹⁶ Ω m² at 5° from the normal to the ab plane, 25.0 along b and 37.7 at 5° from a, with a harmonic mean of 27.9.", "The remaining notes are on the crystal's structure and ground state.", "Learned potentials relaxed some other structures of this formula and put them higher, and DFT didn't calculate them, so one may still be lower.", "The magnetic order is undecided, since the lowest states are too close to rank with confidence. DFT often gives a metal weak moments that the real one lacks, so this one's may not be real."]}, "run_times": {"this_property": ["r²SCAN single point with band energies, 18 runs (12 atoms, 400 k-points, spin-polarised): from 40 s (bands at 88 k-points) to 3.5 min (bands at 650 k-points) on 16 vCPUs (AMD EPYC), summing to 37 min.", "BoltzTraP2, band interpolation and Boltzmann transport, 4 runs (12 atoms, 16 bands): from 5 s (88 irreducible k-points) to 22 s (1,829 irreducible k-points) on 4 vCPUs (AMD EPYC), summing to 42 s.", "BoltzTraP2, band interpolation and Boltzmann transport (12 atoms, 16 bands, 5,201 irreducible k-points): 1.8 min on 32 vCPUs (AMD EPYC).", "Together these used 11 vCPU-hours."]}}